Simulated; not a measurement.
{"formula": "SrIn2Sn", "space_group": "P4/mmm", "property": "band gap", "method": {"name": "HSE06, without phonons or spin–orbit coupling", "program": "dft", "known_error": "In our tests HSE06 closed several narrow gaps, of up to 0.3 eV, and an optical one of 0.75 eV. A zero can also be false where the real crystal has a lower symmetry."}, "notes": ["The remaining notes are on the crystal's structure and ground state.", "r²SCAN puts grey tin, the reference for Sn, about 0.1 eV per atom too far below white tin, the metal (against the real difference in Mehl et al., arXiv:2010.07168). So a metal's formation energy can be about 0.1 eV too high for each Sn atom, as our fit to measured intermetallics also finds, with a wide scatter. That changes its energy above the hull only where elemental Sn is a competing phase."], "values": {"band_gap_eV": 0.0, "band_gap_with_spin_orbit_eV": null}, "structure": {"cell": {"a": 4.781, "c": 4.944}, "sites": [["Sr", "1a", 0, 0, 0], ["In", "2e", 0, 0.5, 0.5], ["Sn", "1c", 0.5, 0.5, 0]], "relaxed_in": "r²SCAN", "starting_structure": "a calculated one from the Alexandria database"}, "ground_state": {"method": "r²SCAN", "program": "dft", "energy_above_hull_meV_per_atom": 91, "band_gap_eV": 0.0, "band_gap_with_spin_orbit_eV": 0.0, "magnetic_order": "none"}, "notes_on_the_results": {"notes": ["HSE06 with spin–orbit coupling wasn't run, since so plain a metal would have no gap with it either."]}, "run_times": {"this_property": ["HSE06 single point with band energies (4 atoms, 128 k-points, bands at 8 k-points): 18 s on 16 vCPUs (Intel Xeon)."]}}